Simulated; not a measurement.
{"step": "Zr(cyclo[CCHCHCHCH])(CH3)2(Cp)* → Zr(CH3)2(Cp)* + cyclo[CCHCHCHCH]*", "abbreviations": {"Cp": "cyclopentadienyl, C5H5"}, "face": "ZrSi₂(021)", "about": "Part of a network of reactions for the thermal atomic layer deposition of ZrSi2 on itself. The slab was cut from the crystal at rev-vdW-DF2's lattice (a = 3.698, b = 14.789, c = 3.674 Å), and is 8.9 Å thick, with its lowest 56% of atoms held and Si outermost. In rev-vdW-DF2 it had the lowest surface energy, by only 2.8%, of 36 endings of 9 low-index faces that aren't polar, each in its smallest cell, at chemical potentials midway between those of the film's equilibria with its two neighbouring solids. In rev-vdW-DF2's tests of this slab with Cl, CO and an adatom, a finer k-mesh than the energies' moved an energy of adsorption by up to 0.02 eV (1.3%), a wider cell (where the site was the same) by 0.03 eV (2.3%), and more held layers by 0.10 eV (7.1%), where the percentages are of those energies' mean size. By rev-vdW-DF2's static energies this ending would take up more Si even at the film's Si-poor limit, so a lone fragment here binds to a face that would probably be partly covered.", "method": "Plane-wave PAW DFT in our DFT code. rev-vdW-DF2 made the structures and vibrations, from starts that learned potentials proposed, and r²SCAN+rVV10, optB88-vdW and RPBE are single points on those structures. optB88-vdW is close kin to rev-vdW-DF2, so their agreement shows little, and RPBE has no dispersion, so it binds large fragments too weakly. A star marks what is adsorbed. Each fragment is alone in its cell on a clean face, where a film that grows is crowded and rough. Energies are electronic, with no zero-point energy unless they say so. The slab is Zr30Si60, with its lowest 50 atoms held, in a cell of 1.53 nm² by 27.5 Å, with a dipole correction. Its k-mesh is 2×2 shifted for structures and 2×2 shifted for energies, which are extrapolated from a Gaussian smearing of 0.2 eV. Each energy had a search for lower electronic states. rev-vdW-DF2's also tested for a magnet, and the other methods have spin only where it found one. Wavenumbers are with the slab held still, so by the reduced mass the stretch of a bond to one of its atoms is too low, by up to about half where that atom is much the lighter. Reactants and products are each at their lowest found, and apart, from runs that aren't among those timed here. Atoms count as bonded within 1.22 times the sum of their covalent radii plus 0.1 Å, and hollows of different stacking aren't told apart.", "search": "The learned potential PET-MAD began 32 scans, and refined the lowest, which it also tried at 24 other places. Another learned potential climbed from 32 copies of the lowest tops. DFT tried 2 of the lowest paths, and a lower one may exist. Moves between sites and conformers are taken to be faster than the step. One calculator jumped between all these structures, which is the likely cause of any warning on its trajectory's energy.", "known_errors": ["Against 15 barriers of small molecules on Ru, Rh, Ir and NiAl, derived from measurements (three are those of functionals that match molecular beams, one of them RPBE), the mean absolute error was 0.41 eV (46% of the mean size) in rev-vdW-DF2, 0.50 (55%) in r²SCAN+rVV10, 0.35 (39%) in optB88-vdW and 0.16 (18%) in RPBE. On average rev-vdW-DF2 put the 7 from the gas 0.56 eV (77%) too low, the 5 splittings on the surface 0.29 eV (31%) too low and the 3 recombinations 0.28 eV (22%) too high. In rev-vdW-DF2, 29 differences between them of over 0.2 eV (0.87 on average) were 58% off, and 86% had the right sign. So rev-vdW-DF2 missed our pass mark (0.2 eV and 25%, with differences under 50% off and 85% right in sign). RPBE met it. Trends between faces are barely tested. No measured case had a halogen, a precursor or a large ligand, or was on Mo or a silicide.", "In all 26 whole reactions that were checked against tabulated enthalpies (of metal halides, carbonyls and RuO₄), all four methods put the way from the gaseous precursor to the film too far uphill, by a mean 1.6 to 1.9 eV a molecule (47% to 57% of the mean size). Their spread doesn't show this error, and how it's shared among the steps is unknown.", "A random 162 steps were searched again on PET-MAD alone, about three times as hard and from another seed. In rev-vdW-DF2 its top was over 0.1 eV lower (about 14% of a typical barrier) in 24, and that much higher in 11. Only 10 of the lower ones were converged saddles that lead to the products, and those were at most 0.5 eV lower.", "As a test of the program alone, VASP made r²SCAN+rVV10 single points on the same structures for 1099 steps of smaller fragments without spin. Its barriers differed from our DFT code's by a mean 0.004 eV (0.6% of their mean size), and by at most 0.03."], "outcome": "On the lowest proposed path DFT couldn't converge this step's saddle, so the barrier is only an estimate, which may be too high or too low. The top is no stationary point: DFT relaxed it with its reacting coordinates held where PET-MAD's path was highest, and with springs on any other bond within the adsorbate that was about to part. Its distances from the slab were held too, as a first relaxation slid away from that point or was otherwise unsound. ", "reaction_energy_eV": {"rev-vdW-DF2": -0.13, "r²SCAN+rVV10": -0.04, "optB88-vdW": -0.06, "RPBE": -0.01, "range": "0.12 eV, of values near zero (0.09 eV without RPBE)", "signs": "too near zero to tell"}, "in_rev-vdW-DF2": {"apart": {"Zr(cyclo[CCHCHCHCH])(CH3)2(Cp)*": "C to 1 Si and 1 Zr; H to 1 Zr; C to 1 Si", "Zr(CH3)2(Cp)*": "Zr to 2 Si and 2 Zr; C to 1 Si and 1 Zr", "cyclo[CCHCHCHCH]*": "C to 1 Si and 1 Zr; C to 1 Zr (×4)"}, "at_the_top": {"bonds_to_the_slab_Å": {"C6–Si(s)": [1.93], "C20–Si(s)": [1.88]}, "own_bonds_Å": {"Zr1–C2": 2.25, "Zr1–C6": 2.62, "Zr1–H8": 2.23, "Zr1–H9": 2.23, "Zr1–C10": 2.44, "Zr1–C12": 2.48, "Zr1–C14": 2.53, "Zr1–C16": 2.54, "Zr1–C18": 2.49, "Zr1–C20": 2.42, "C20–C21": 1.44, "C21–C23": 1.4, "C23–C25": 1.41, "Zr1–C27": 2.5, "C20–C27": 1.45, "C25–C27": 1.41}, "bader_charge_e": -0.98, "bader_charges_e": {"Zr1": 1.94, "C2": -0.45, "C6": -0.77, "C10": -0.17, "C12": -0.16, "C14": -0.16, "C16": -0.13, "C18": -0.13, "C20": -0.96, "C21": -0.09, "C23": -0.05, "C25": -0.07, "C27": -0.23}, "work_function_eV": {"clean": 4.93, "with_it": 3.8}, "largest_move_of_a_slab_atom_Å": 0.2, "wavenumbers_cm-1": "111i 17 31 42 49 60 81 110 138 167 175 179 209 236 244 261 267 302 322 336 427 452 509 522 575 583 589 599 604 639 736 743 794 800 804 815 824 830 832 839 851 883 891 903 1003 1010 1014 1040 1048 1051 1057 1122 1127 1131 1142 1169 1247 1286 1325 1356 1361 1375 1388 1408 1409 1422 1427 1432 1448 2608 2749 2868 2924 2966 3002 3087 3093 3106 3111 3122 3133 3138 3155 3173"}}, "notes": ["Whatever has over nine atoms other than H is in a wider cell than the rest. Each energy is taken against its own cell's clean slab."], "run_times": ["a search for a fragment's poses with the learned potential PET-MAD (118 atoms): 1,406 s on 16 vCPUs (AMD EPYC).", "a search for a step's saddles with the learned potential PET-MAD (118 atoms): 3,699 s on 16 vCPUs (Intel Xeon).", "rev-vdW-DF2 search for a saddle and its ends in our DFT code, with the learned potential PET-MAD choosing the steps, 3 runs (118 atoms): 1,636 to 15,728 s each on 16 vCPUs (AMD EPYC, Intel Xeon).", "rev-vdW-DF2 relaxation of a slab in our DFT code (90 atoms): 52 s on 16 vCPUs (AMD EPYC).", "rev-vdW-DF2 single point on a slab in our DFT code, with a search for lower electronic states, 3 runs (90 to 118 atoms): 38 to 305 s each on 16 vCPUs (AMD EPYC, Intel Xeon).", "r²SCAN+rVV10 single point on a slab in our DFT code, with a search for lower electronic states, 2 runs (90 to 118 atoms): 129 to 130 s each on 16 vCPUs (AMD EPYC).", "optB88-vdW single point on a slab in our DFT code, with a search for lower electronic states, 2 runs (90 to 118 atoms): 42 to 71 s each on 16 vCPUs (Intel Xeon).", "RPBE single point on a slab in our DFT code, with a search for lower electronic states, 2 runs (90 to 118 atoms): 39 to 40 s each on 16 vCPUs (AMD EPYC).", "searches for saddles and their ends with a learned potential, and not DFT (118 atoms): 41 s on one shared H100.", "rev-vdW-DF2 relaxation of a held top in our DFT code, with the learned potential PET-MAD choosing the steps (118 atoms): 78 s on 16 vCPUs (Intel Xeon).", "rev-vdW-DF2 force constants of an adsorbate by finite differences in our DFT code, 5 runs (118 atoms): 488 to 1,448 s each on 16 vCPUs (AMD EPYC, Intel Xeon)."]}